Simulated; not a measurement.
{"formula": "YWB4", "space_group": "Pbam", "property": "Raman spectrum", "method": {"name": "harmonic modes at Γ, from force constants, Born charges and Raman tensors by perturbation theory in r²SCAN, with Placzek's formula for a powder's areas at 532 nm and 300 K, off resonance", "program": "The DFT code, with our own scripts for the modes, their symmetries and their areas", "known_error": "In our tests on 40 insulators, half of 110 measured Raman lines were met within 1.4%, and nine in ten within 7%."}, "notes": ["Strongest means of largest area. Widths aren't calculated, and a narrow line may stand taller.", "Only a few kinds of bond are examined in naming a mode's motion, so it may also stretch others.", "The values leave out spin–orbit coupling.", "The remaining notes are on the crystal's structure and ground state.", "In an intermetallic compound, boride, carbide or silicide of a transition metal, the gap in r²SCAN can be too wide as well as too narrow."], "caution": "Some of these results are doubtful; see the notes after them.", "values": {"lines_allowed_by_symmetry": 36, "strongest_line_cm-1": null, "strongest_line_percent_of_area": null, "strongest_line_efficiency_1e-9_per_cm_per_sr": null, "total_efficiency_1e-9_per_cm_per_sr": null, "lines": [{"frequency_cm-1": 148, "symmetry": "Ag", "area_percent_of_strongest": null, "kinetic_energy_and_motion": "Y 56%, W 39%"}, {"frequency_cm-1": 149, "symmetry": "B2g", "area_percent_of_strongest": null, "kinetic_energy_and_motion": "Y 65%, W 29%"}, {"frequency_cm-1": 178, "symmetry": "B1g", "area_percent_of_strongest": null, "kinetic_energy_and_motion": "W 62%, Y 38%"}, {"frequency_cm-1": 184, "symmetry": "B3g", "area_percent_of_strongest": null, "kinetic_energy_and_motion": "Y 96%"}, {"frequency_cm-1": 187, "symmetry": "B1g", "area_percent_of_strongest": null, "kinetic_energy_and_motion": "Y 62%, W 37%"}, {"frequency_cm-1": 188, "symmetry": "B3g", "area_percent_of_strongest": null, "kinetic_energy_and_motion": "W 95%"}, {"frequency_cm-1": 190, "symmetry": "Ag", "area_percent_of_strongest": null, "kinetic_energy_and_motion": "Y 64%, W 36%"}, {"frequency_cm-1": 194, "symmetry": "B2g", "area_percent_of_strongest": null, "kinetic_energy_and_motion": "W 67%, Y 32%"}, {"frequency_cm-1": 202, "symmetry": "Ag", "area_percent_of_strongest": null, "kinetic_energy_and_motion": "Y 67%, W 31%"}, {"frequency_cm-1": 214, "symmetry": "B1g", "area_percent_of_strongest": null, "kinetic_energy_and_motion": "Y 92%"}, {"frequency_cm-1": 256, "symmetry": "B1g", "area_percent_of_strongest": null, "kinetic_energy_and_motion": "W 92%"}, {"frequency_cm-1": 258, "symmetry": "Ag", "area_percent_of_strongest": null, "kinetic_energy_and_motion": "W 90%"}, {"frequency_cm-1": 380, "symmetry": "Ag", "area_percent_of_strongest": null, "kinetic_energy_and_motion": "B 95%"}, {"frequency_cm-1": 458, "symmetry": "B3g", "area_percent_of_strongest": null, "kinetic_energy_and_motion": "B 100%"}, {"frequency_cm-1": 464, "symmetry": "B2g", "area_percent_of_strongest": null, "kinetic_energy_and_motion": "B 94%"}, {"frequency_cm-1": 520, "symmetry": "B1g", "area_percent_of_strongest": null, "kinetic_energy_and_motion": "B 99%"}, {"frequency_cm-1": 534, "symmetry": "B2g", "area_percent_of_strongest": null, "kinetic_energy_and_motion": "B 100%"}, {"frequency_cm-1": 537, "symmetry": "B3g", "area_percent_of_strongest": null, "kinetic_energy_and_motion": "B 100%"}, {"frequency_cm-1": 542, "symmetry": "Ag", "area_percent_of_strongest": null, "kinetic_energy_and_motion": "B 100%"}, {"frequency_cm-1": 554, "symmetry": "B1g", "area_percent_of_strongest": null, "kinetic_energy_and_motion": "B 100%"}, {"frequency_cm-1": 570, "symmetry": "B2g", "area_percent_of_strongest": null, "kinetic_energy_and_motion": "B 99%"}, {"frequency_cm-1": 589, "symmetry": "B3g", "area_percent_of_strongest": null, "kinetic_energy_and_motion": "B 98%"}, {"frequency_cm-1": 605, "symmetry": "Ag", "area_percent_of_strongest": null, "kinetic_energy_and_motion": "B 100%; stretches B–B"}, {"frequency_cm-1": 616, "symmetry": "B1g", "area_percent_of_strongest": null, "kinetic_energy_and_motion": "B 100%; stretches B–B"}, {"frequency_cm-1": 622, "symmetry": "B2g", "area_percent_of_strongest": null, "kinetic_energy_and_motion": "B 100%"}, {"frequency_cm-1": 623, "symmetry": "B3g", "area_percent_of_strongest": null, "kinetic_energy_and_motion": "B 100%"}, {"frequency_cm-1": 646, "symmetry": "B1g", "area_percent_of_strongest": null, "kinetic_energy_and_motion": "B 99%; stretches B–B"}, {"frequency_cm-1": 701, "symmetry": "Ag", "area_percent_of_strongest": null, "kinetic_energy_and_motion": "B 100%; stretches B–B"}, {"frequency_cm-1": 769, "symmetry": "Ag", "area_percent_of_strongest": null, "kinetic_energy_and_motion": "B 100%; stretches B–B"}, {"frequency_cm-1": 782, "symmetry": "B1g", "area_percent_of_strongest": null, "kinetic_energy_and_motion": "B 100%; stretches B–B"}, {"frequency_cm-1": 807, "symmetry": "Ag", "area_percent_of_strongest": null, "kinetic_energy_and_motion": "B 100%; stretches B–B"}, {"frequency_cm-1": 808, "symmetry": "B1g", "area_percent_of_strongest": null, "kinetic_energy_and_motion": "B 100%; stretches B–B"}, {"frequency_cm-1": 837, "symmetry": "Ag", "area_percent_of_strongest": null, "kinetic_energy_and_motion": "B 100%; stretches B–B"}, {"frequency_cm-1": 851, "symmetry": "B1g", "area_percent_of_strongest": null, "kinetic_energy_and_motion": "B 100%; stretches B–B"}, {"frequency_cm-1": 867, "symmetry": "Ag", "area_percent_of_strongest": null, "kinetic_energy_and_motion": "B 100%; stretches B–B"}, {"frequency_cm-1": 876, "symmetry": "B1g", "area_percent_of_strongest": null, "kinetic_energy_and_motion": "B 100%; stretches B–B"}], "optical_modes_by_where_symmetry_allows_them": {"Raman": "12Ag + 12B1g + 6B2g + 6B3g", "infrared": "5B1u + 11B2u + 11B3u", "neither Raman nor infrared": "6Au"}, "mean_electronic_permittivity": 29.15}, "structure": {"cell": {"a": 6.03, "b": 11.653, "c": 3.62}, "sites": [["Y", "4g", 0.1272, 0.1494, 0], ["W", "4g", 0.1297, 0.4161, 0], ["B", "4h", 0.024, 0.693, 0.5], ["B", "4h", 0.1136, 0.5472, 0.5], ["B", "4h", 0.1341, 0.9681, 0.5], ["B", "4h", 0.214, 0.8139, 0.5]], "relaxed_in": "r²SCAN", "starting_structure": "a calculated one from the Materials Project"}, "ground_state": {"method": "r²SCAN", "program": "dft", "energy_above_hull_meV_per_atom": 0, "magnetic_order": "none"}, "notes_on_the_results": {"notes": ["In r²SCAN the crystal has almost no gap, so any laser would be in resonance.", "In r²SCAN the least direct gap is only 0.43 eV, under our limit of 0.7 eV, below which a response of third order depends strongly on the gap, and may not be converged. So the lines' areas are unsettled, and nothing that rests on them counts as a value.", "By the unsettled areas, the line of largest area, at 380 cm⁻¹ and of symmetry Ag, has an efficiency of 140748 × 10⁻⁹ per cm and steradian, and 23% of the area of all the lines. Together, they have 600447 × 10⁻⁹ per cm and steradian.", "In the vibration at 380 cm⁻¹, with the largest move of an atom taken as 0.1 Å, the first-order changes of length include −0.03 to +0.03 Å for B–B (1.76 to 1.87 Å long, and changing most at 1.86), −0.02 to +0.03 Å for W–B (2.36 to 2.40 Å long, and changing most at 2.40) and −0.08 to +0.07 Å for Y–B (2.67 to 2.82 Å long, and changing most at 2.82).", "For the three strongest lines by the unsettled areas, the sites with at least 15% of the kinetic energy are: B1 (49%) and B4 (40%) in the Ag line at 380 cm⁻¹; B3 (42%) and B4 (30%) in the Ag line at 542 cm⁻¹; W (90%) in the Ag line at 258 cm⁻¹. An element's sites are numbered in the structure's order.", "With a least direct gap of only 0.43 eV in r²SCAN, the Raman strengths are rough, and in our test a gap of 1.2 eV gave ZnO the wrong strongest line. They grow fast as a gap narrows, so any error in the gap shows in them, and a laser of 2.33 eV that is near the real gap, or above it, gives other strengths, by resonance.", "A separate calculation of its harmonic spectrum, by frozen waves, found no imaginary mode at its own wavevectors."]}, "run_times": {"this_property": ["r²SCAN DFPT Γ-point phonons, permittivity and Born charges with their ground state (24 atoms, 162 k-points, 750-point k-mesh for the density and further k-points of its own for the field's response): 3.1 min on 16 vCPUs (AMD EPYC).", "r²SCAN DFPT Raman tensors and χ⁽²⁾ with their ground state (24 atoms, 56 k-points, 1,020-point k-mesh for the density and further k-points of its own for the field's response): 58 min on 16 vCPUs (Intel Xeon).", "Together these used 16 vCPU-hours."]}}